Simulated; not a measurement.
{"formula": "Sb2Se3", "space_group": "Pnma", "property": "a dopant's or impurity's charge states, levels and formation energy", "of": {"defect": "Al on Sb's site", "site": ["Sb", "4c", 0.3552, 0.25, 0.9615]}, "series": ["Guests on Sb's site in Sb2Se3 (Pnma)", "Al on Sb's site in different crystals"], "results": {"r²SCAN+rVV10": {"method": {"name": "r²SCAN+rVV10 supercell at one k-point, searched from several starting structures in PBEsol, corrected for its size, and set against HSE06's band edges, with the energies of the states that are stable or nearly so from a larger supercell of 120 atoms at four k-points", "program": "VASP 6.6.1 for the supercells and the alignment of the band edges, and our DFT code for the host's permittivities, gap in HSE06 and competing phases, with our own scripts for the search, the relaxations and the size correction", "known_error": "As it's run here, against 16 measured levels of s and p elements on a site (12 in Si or Ge), this method was 0.09 eV off on average, or 7% of the gap (34% at worst), where guessing mid-gap is 31% off. That passed our mark. It gave no value for 2 more. The tests of the method as it's run here weren't blind: the calculation, and our rules for which values count, were refined after results on those cases had been seen, though nothing was fitted to them. Formation energies were checked only for 8 interstitial 3d metals in Si, and were 0.43 eV (16%) from measured ones on average, and mostly too low.", "formation_energies": "They are VASP's, all lowered by 0.01 eV, which is our DFT code's difference from it on single points at a charge of 0, each with its own elements. That is because VASP's PAW files here are lighter."}, "values": {"host_band_gap_in_HSE06_eV": 1.41, "stable_charges": [0], "further_charges_may_be_stable": true, "transition_levels": [], "formation_energy_with_fermi_level_at_valence_band_top_eV": {"0": 0.56}, "formation_energy_with_fermi_level_in_mid_gap_eV": 0.56, "growth_for_these_energies": {"favours_the_defect": "most", "chemical_potentials_from_elements_at_0_K_eV": {"Al": -2.1, "Sb": -0.35}, "in_equilibrium_with": ["solid Al₂Se₃ from the Materials Project"]}}, "bader_charges": {"method": "Bader's partition of r²SCAN+rVV10's density in our DFT code, on VASP's structures and spins, in units of e. They are usually much smaller than formal charges.", "by_the_cell's_charge": {"0": {"guest": 2.21, "atom_that_it_replaces": 1.0, "nearest_neighbours": [{"element": "Se", "count": 5, "mean_charge": -0.91, "in_the_perfect_crystal": -0.67}]}}}, "second_code": {"method": "Our DFT code repeated the stable states in r²SCAN+rVV10 as single points on VASP's structures and spins, with its own PAW files and its own energies of the elements. It then searched each for a lower electronic state, with the spin free and the atoms held. The structures, the band edges, any change in a larger supercell and any hydrogen-like estimate are taken from the first calculation, so those aren't checked.", "formation_energy_from_the_elements_in_mid_gap": {"VASP_eV": -1.19, "dft_eV": -1.2, "difference_as_percent": -1.0}, "search_by_charge": {"0": "It found no state more than 0.05 eV lower."}}}, "HSE06": {"method": {"name": "HSE06 supercell at one k-point, with the atoms relaxed from where r²SCAN+rVV10 left them after a search in PBEsol, and corrected for its size, with r²SCAN+rVV10's changes of energy in a larger supercell of 120 atoms at four k-points", "program": "Our DFT code, after the semilocal runs in VASP 6.6.1, with our own scripts for the search, the relaxations and the size correction", "known_error": "As it's run here, against 18 measured levels of s and p elements on a site (13 in Si or Ge), this method was 0.08 eV off on average, or 9% of the gap (36% at worst), and mostly too high, where guessing mid-gap is 32% off. That passed our mark. The tests of the method as it's run here weren't blind: the calculation, and our rules for which values count, were refined after results on those cases had been seen, though nothing was fitted to them."}, "values": {"host_band_gap_eV": 1.44, "stable_charges": [0], "further_charges_may_be_stable": true, "transition_levels": []}}, "DD-RSH-CAM": {"method": {"name": "DD-RSH-CAM supercell at one k-point, with the atoms relaxed from where r²SCAN+rVV10 left them after a search in PBEsol, and corrected for its size, with r²SCAN+rVV10's changes of energy in a larger supercell of 120 atoms at four k-points", "program": "Our DFT code, after the semilocal runs in VASP 6.6.1, with our own scripts for the search, the relaxations and the size correction", "known_error": "As it's run here, against 16 measured levels of s and p elements on a site (13 in Si or Ge), this method was 0.10 eV off on average, or 10% of the gap (42% at worst), and mostly too high, where guessing mid-gap is 31% off. That passed our mark. It gave no value for 2 more. The tests of the method as it's run here weren't blind: the calculation, and our rules for which values count, were refined after results on those cases had been seen, though nothing was fitted to them."}, "values": {"host_band_gap_eV": 1.37, "stable_charges": [0], "further_charges_may_be_stable": true, "transition_levels": []}}}, "agreement": "The functionals r²SCAN+rVV10, HSE06 and DD-RSH-CAM agree that this defect stays neutral, with no donor or acceptor level. Further charges may be stable in each. These results aren't independent: the hybrids start from r²SCAN+rVV10's structures and spins, or from each other's, and try no other charge, and r²SCAN+rVV10 takes HSE06's band edges.", "formation_energy_from_the_elements_in_mid_gap": {"about": "The guest comes from its element at 0 K, and any atom that it replaces returns to its own, so no compound limits their chemical potentials. The Fermi level is in the middle of HSE06's gap, and each method has its own lowest charge there. The elements have r²SCAN's structures and magnetic orders in each method, but for weak moments and moves worth under 0.05 eV, and any change that r²SCAN found in a larger supercell is added in each. Unless it's noted otherwise, the r²SCAN and rev-vdW-DF2 values are VASP's, shifted by our DFT code's difference from it on single points in r²SCAN. The HSE06 value comes from the same code and supercells as its levels, with no dispersion forces. The rev-vdW-DF2 value comes from single points in VASP on r²SCAN's structures and spins, at each charge within 0.5 eV of the lowest in r²SCAN. HSE06's and rev-vdW-DF2's formation energies haven't been checked against measurements.", "r²SCAN+rVV10": {"program": "VASP, shifted towards our DFT code", "charge": 0, "energy_eV": -1.2}, "HSE06": {"program": "our DFT code", "charge": 0, "energy_eV": -1.35, "by_charge_with_fermi_level_at_valence_band_top_eV": {"0": -1.35}}, "rev-vdW-DF2": {"program": "VASP, shifted towards our DFT code", "charge": 0, "energy_eV": -1.02}, "agreement": {"on_the_sign": "they agree", "spread_eV": 0.33, "spread_as_percent_of_the_mean_size": 28}}, "explaining_quantities": {"about": "These are for the first supercell, and the charges that came out stable, except those whose energy is only an estimate. Each functional relaxes from the last one's structure, and stops once it's predicted to gain under 8 meV more (16 in r²SCAN, after its first step), so distances may be a few hundredths of an Å off its own minimum, or still the last one's. One k-point can split bonds that should be equal, by as much as 6% for a soft centre in a narrow gap, and so a splitting of that size doesn't show a real distortion. A guest's move off its site may be false too. Orbitals are Kohn–Sham ones at the supercell's one k-point, which misses the band edges, and count from that functional's own valence-band top with no correction for the cell's charge, so they aren't transition levels. The nearest atoms needn't all be bonded.", "host_band_edges_on_r²SCAN+rVV10's_structure_with_the_mean_potentials_aligned": {"r²SCAN+rVV10": {"valence_band_top_eV": 0.0, "conduction_band_bottom_eV": 1.09}, "HSE06": {"valence_band_top_eV": -0.21, "conduction_band_bottom_eV": 1.21}}, "host_static_permittivity_in_r²SCAN_principal_values": [12.8, 101.4, 108.6], "r²SCAN+rVV10": {"moments_and_shares": "within VASP's atomic spheres", "nearest_atoms_of_the_replaced_atom_Å": {"Se": [2.6, 2.8, 2.81, 2.99, 3.01]}, "by_charge": {"0": {"nearest_atoms_Å": {"Se": [2.38, 2.55, 2.56, 2.61, 2.62]}, "guest_off_its_site_Å": 0.62, "largest_move_of_a_host_atom_Å": 0.4, "the_cell's_moment_μB": 0, "highest_filled_orbital": {"eV": -0.11, "percent_on_the_guest": 0}, "lowest_empty_orbital": {"eV": 1.31, "percent_on_the_guest": 1}}}}, "HSE06": {"moments_and_shares": "Hirshfeld's and Voronoi's, in our DFT code", "nearest_atoms_of_the_replaced_atom_Å": {"Se": [2.58, 2.79, 2.8, 2.97, 2.99]}, "by_charge": {"0": {"nearest_atoms_Å": {"Se": [2.37, 2.55, 2.55, 2.6, 2.6]}, "guest_off_its_site_Å": 0.63, "largest_move_of_a_host_atom_Å": 0.42, "the_cell's_moment_μB": 0, "highest_filled_orbital": {"eV": -0.12, "percent_on_the_guest": 0}, "lowest_empty_orbital": {"eV": 1.72, "percent_on_the_guest": 1}}}}, "DD-RSH-CAM": {"moments_and_shares": "Hirshfeld's and Voronoi's, in our DFT code", "nearest_atoms_of_the_replaced_atom_Å": {"Se": [2.58, 2.79, 2.8, 2.98, 3.0]}, "by_charge": {"0": {"nearest_atoms_Å": {"Se": [2.37, 2.55, 2.55, 2.61, 2.61]}, "guest_off_its_site_Å": 0.63, "largest_move_of_a_host_atom_Å": 0.42, "the_cell's_moment_μB": 0, "highest_filled_orbital": {"eV": -0.13, "percent_on_the_guest": 0}, "lowest_empty_orbital": {"eV": 1.65, "percent_on_the_guest": 1}}}}}, "structure": {"host": {"relaxed_in": "r²SCAN+rVV10", "relaxed_by": "our DFT code", "cell": {"a": 12.011, "b": 3.989, "c": 11.609}, "sites": [["Sb", "4c", 0.0304, 0.25, 0.171], ["Sb", "4c", 0.3552, 0.25, 0.9615], ["Se", "4c", 0.0531, 0.25, 0.6286], ["Se", "4c", 0.2104, 0.25, 0.3061], ["Se", "4c", 0.3721, 0.25, 0.5542]], "starting_structure": "a measured one from the Crystallography Open Database"}, "defect_in_r²SCAN+rVV10": {"supercell_vectors_Å": [[0.0, 0.0, -11.609], [0.0, -11.966, 0.0], [-12.011, 0.0, 0.0]], "the_16_nearest_atoms_from_the_guest_by_charge_Å": {"0": [["Se", 2.14, 0.0, -1.04], ["Se", -1.25, -1.76, -1.36], ["Se", -1.24, 1.75, -1.4], ["Se", 0.46, 1.76, 1.87], ["Se", 0.47, -1.76, 1.88], ["Sb", 2.95, -1.96, 1.0], ["Sb", 2.95, 1.99, 1.0], ["Sb", 0.83, 1.95, -3.13], ["Sb", 0.81, -1.99, -3.11], ["Sb", -0.59, 3.9, 0.24], ["Sb", -0.58, -3.92, 0.26], ["Se", -3.27, 1.93, 1.32], ["Se", -3.29, -2.09, 1.33], ["Se", 1.8, -4.01, -0.83], ["Se", 1.8, 4.01, -0.83], ["Se", -0.33, -0.02, -4.52]]}}}, "notes": {"on all the methods": ["Charges from 0 to −2 were calculated, in a supercell of 60 atoms whose images lie 11.6 Å apart. There, at one mean-value k-point, away from Γ, VASP relaxed 48 defect structures with PBEsol, and then, with r²SCAN+rVV10, the best at each charge that the defect held. A relaxation stops, often at its first step in the second functional, once it is predicted to gain under 4 meV more in the first or 8 meV in the second (16 after its first step), and that gain is counted. One that runs out of steps may have up to 50 meV left. The size correction (after Kumagai and Oba) uses a static permittivity of 13 to 109 by axis. Of the structures in PBEsol, 12 began from random distortions on the reported site, at a charge of 0. Where PBEsol left other forms near the best there, the lowest few were relaxed in r²SCAN+rVV10 too. That stage found no clearly lower state that is counted. Each of two sites of Sb had its own search through the charges. The numbers here are for the site Sb2, on which the defect costs least in r²SCAN+rVV10, to within 0.05 eV, at a charge of 0.", "No run was made at a positive charge, since the search stops where PBEsol shows no level of the defect's own for more holes, so such a state isn't ruled out.", "The levels on the other site are only for information, and are from r²SCAN+rVV10's energies in the first supercell, counted from HSE06's valence-band top. On Sb1 it costs 0.21 eV more in mid-gap, and has (0/−2) at 1.15 eV.", "Only the nearest neighbours are listed, so longer bonds may be left out.", "An element's sites are numbered in the order in which the structure lists them.", "Every value leaves out spin–orbit coupling, which in r²SCAN+rVV10 narrows the host's gap by 0.09 eV (8%).", "The host was relaxed with its symmetry kept. On a coarser k-mesh that both codes took, VASP's gap with the supercell's PAW files differs from our DFT code's in HSE06 by −0.030 eV (−2.1%), and in DD-RSH-CAM by −0.054 eV (−4.0%). The conduction-band bottom is set by our DFT code's gap, so depths below it from VASP's cells would change by as much against VASP's own.", "DD-RSH-CAM's share of exact exchange comes from the electronic permittivity in r²SCAN, and wasn't made self-consistent. Fitted to the screening in the random-phase approximation on r²SCAN's bands, its inverse range is 1.19 Å⁻¹.", "The search can still miss a lower structure. In 91 settled defects of a random sample, twelve further random starting structures at each charge that they held lowered the least energy at some Fermi level by over 0.1 eV in 11, in r²SCAN's first supercell. The median of those falls was 0.4 eV (17% of the gap), and the largest 1.9 eV. Counting unstable charges too, 27 of 424 states fell by over 0.1 eV. This record's values include no such further random structures.", "To scale any error here, 0.1 eV is 7.1% of this crystal's gap in HSE06. The tests and other runs of ours that the methods' notes cite mostly used earlier builds of the programs."], "on r²SCAN+rVV10": ["Aligned by the mean electrostatic potential, HSE06's valence-band top lies 0.21 eV below r²SCAN+rVV10's, and its conduction-band bottom 0.12 eV above r²SCAN+rVV10's, whose gap is 1.09 eV with the supercell's settings. Unless it is said below, a deep level stays put while those edges move, so its depth changes by that edge's shift.", "With r²SCAN+rVV10, VASP also relaxed the states that are stable or nearly so in a larger supercell, of 120 atoms whose images lie 16.7 Å apart, and corrected them likewise. That changed their energies by −0.04 eV at 0. In that cell they and the perfect crystal were last relaxed with four k-points in place of one, which by itself changed their energies by up to 0.01 eV. The results include those changes, while the structures are the first cell's. Any other charge takes the change of the nearest one that was repeated. Counting from the valence-band top, the first cell alone gave no level in the gap.", "The defect is neutral at every Fermi level, with no level in the gap.", "At a charge of 0, it has 5 Se at 2.38 to 2.62 Å, where Sb had 5 Se at 2.60 to 2.99 Å, and lies 0.6 Å off the site.", "The chemical potentials rest on energies at 0 K in r²SCAN+rVV10, by our DFT code, of the elements, the host and any competing phases, each relaxed within its symmetry and searched for lower magnetic states in small cells. Those phases were picked from lists of known and predicted crystals by earlier calculations and learned potentials' estimates, so one may have been missed. Unmeasured cells that seem to be only the host with a little of the guest weren't counted.", "The formation energy depends only on the difference between the two chemical potentials, and other pairs may give the same."], "on HSE06": ["Our DFT code then relaxed the perfect cell and one of the defect's structures in HSE06, on the same lattice but without dispersion forces. The perfect cell's atoms moved by up to 0.03 Å, which gained 0.14 eV, and the defect's structures were given the same moves beforehand. The valence-band top and the gap of 1.44 eV are HSE06's by our DFT code for the crystal's own cell, whose atoms were relaxed likewise, but on a k-mesh and with its symmetry kept. That widened the gap by 0.03 eV.", "At each structure's end our DFT code searched for a lower electronic state, with the net spin free. The atoms were held in that search, so it can miss a state that is lower only once they have moved. For the states that count it found none more than 0.03 eV lower.", "With r²SCAN+rVV10, VASP also relaxed the states that are stable or nearly so in a larger supercell, of 120 atoms whose images lie 16.7 Å apart, and corrected them likewise. That changed their energies by −0.04 eV at 0. In that cell they and the perfect crystal were last relaxed with four k-points in place of one, which by itself changed their energies by up to 0.01 eV. HSE06 wasn't run in that cell, and its energies at those charges are given the same changes. Any other charge takes the change of the nearest one that was repeated.", "The defect is neutral at every Fermi level, with no level found in the gap. No positive state was found to be stable in the gap. No negative state was found to be stable in the gap.", "Counting from the valence-band top, the study from r²SCAN+rVV10's energies, in HSE06's gap of 1.41 eV on r²SCAN's structure, has no level in the gap.", "At a charge of 0, it has 5 Se at 2.37 to 2.60 Å, where Sb had 5 Se at 2.57 to 2.98 Å, and lies 0.6 Å off the site.", "The defect's own relaxation in HSE06 gained 0.01 eV at 0."], "on DD-RSH-CAM": ["Our DFT code then relaxed the perfect cell and one of the defect's structures in DD-RSH-CAM, on the same lattice but without dispersion forces. The perfect cell's atoms moved by up to 0.03 Å, which gained 0.07 eV, and the defect's structures were given the same moves beforehand. The valence-band top and the gap of 1.37 eV are DD-RSH-CAM's by our DFT code for the crystal's own cell, whose atoms were relaxed likewise, but on a k-mesh and with its symmetry kept. That widened the gap by 0.02 eV. DD-RSH-CAM's share of exact exchange falls from 100% at short range to 7% at long range, which is the inverse of the crystal's electronic permittivity, and is half way between at 0.4 Å.", "At each structure's end our DFT code searched for a lower electronic state, with the net spin free. The atoms were held in that search, so it can miss a state that is lower only once they have moved. For the states that count it found none more than 0.03 eV lower.", "With r²SCAN+rVV10, VASP also relaxed the states that are stable or nearly so in a larger supercell, of 120 atoms whose images lie 16.7 Å apart, and corrected them likewise. That changed their energies by −0.04 eV at 0. In that cell they and the perfect crystal were last relaxed with four k-points in place of one, which by itself changed their energies by up to 0.01 eV. DD-RSH-CAM wasn't run in that cell, and its energies at those charges are given the same changes. Any other charge takes the change of the nearest one that was repeated.", "The defect is neutral at every Fermi level, with no level found in the gap. No positive state was found to be stable in the gap. No negative state was found to be stable in the gap.", "Counting from the valence-band top, the study from r²SCAN+rVV10's energies, in HSE06's gap of 1.4 eV, has no level in the gap.", "At a charge of 0, it has 5 Se at 2.37 to 2.61 Å, where Sb had 5 Se at 2.57 to 2.98 Å, and lies 0.6 Å off the site.", "The defect's own relaxation in DD-RSH-CAM gained 0.01 eV at 0."]}, "run_times": ["HSE06 single point, with a search for lower states, in our DFT code (60 atoms): 531 s on 8 vCPUs (Intel Xeon).", "HSE06 relaxation, with a search for lower states, in our DFT code, 2 runs (60 atoms): 516 to 674 s each on 8 vCPUs (Intel Xeon).", "HSE06 band edges of the host in our DFT code (20 atoms): 21 s on 16 vCPUs (AMD EPYC).", "HSE06 relaxation of the host's own cell in our DFT code (20 atoms): 90 s on 8 vCPUs (AMD EPYC).", "HSE06 band edges of the host in our DFT code (20 atoms): 42 s on 8 vCPUs (Intel Xeon).", "DD-RSH-CAM single point, with a search for lower states, in our DFT code (60 atoms): 296 s on 8 vCPUs (AMD EPYC).", "DD-RSH-CAM relaxation, with a search for lower states, in our DFT code, 2 runs (60 atoms): 948 to 1,112 s each on 8 vCPUs (Intel Xeon).", "DD-RSH-CAM band edges of the host in our DFT code (20 atoms): 33 s on 16 vCPUs (AMD EPYC).", "DD-RSH-CAM relaxation of the host's own cell in our DFT code (20 atoms): 147 s on 8 vCPUs (AMD EPYC).", "DD-RSH-CAM band edges of the host in our DFT code (20 atoms): 92 s on 8 vCPUs (AMD EPYC).", "HSE06 single point of a reference in our DFT code, 2 runs (1 to 2 atoms): 11 to 18 s each on 8 vCPUs (AMD EPYC).", "r²SCAN+rVV10 single point, with a search for lower states, in our DFT code, 2 runs (60 atoms): 82 to 146 s each on 8 vCPUs (AMD EPYC, Intel Xeon).", "r²SCAN+rVV10 single point of a reference in our DFT code, 2 runs (1 to 2 atoms): 2 to 10 s each on 8 vCPUs (AMD EPYC)."]}